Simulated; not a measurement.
{"conductor": "Mo (bcc)", "boundary": "Σ13 (431)[-111] symmetric tilt boundary", "disorientation_deg": 27.8, "guest": "F", "series": ["The resistance that guests add to the Σ13 (431)[-111] symmetric tilt boundary of Mo (bcc)", "The resistance that F adds to conductors' grain boundaries"], "method": "Landauer transmission at zero bias between two semi-infinite perfect crystals, from plane-wave PAW DFT in our DFT code, in r²SCAN, PBEsol and LAK (the meta-GGA of Lebeda, Aschebrock and Kümmel), all on one structure. The junction's potential comes from a slab of 79 atoms, with about 15 Å or more of each crystal, k-points that span 38 Å or more, a Gaussian smearing of 0.1 eV and no search for lower electronic states. Each crystal's potential comes from a bulk run of its own. The plane waves fade out smoothly around 570 eV in r²SCAN, 510 eV in PBEsol and 570 eV in LAK. The conductance per area, G, is averaged over the electrons' energies at 300 K, with the atoms at rest, and is summed over 1,023 inequivalent k-points in r²SCAN, which the program refined. With G₁ and G₂ the perfect crystals' ballistic conductances, the specific resistance is 1/G − (1/G₁ + 1/G₂)/2, a formula that takes the arriving electrons' directions to be randomised. 1 fΩ m² is 10⁻¹⁵ Ω m². Those sizes and methods are of the cell with 3.95 guests per nm². The clean boundary has the same cutoffs, in its own repeat.", "structure_found_by": "The clean boundary is flat, ordered and at 0 K. 2,399 trials on interatomic potentials, ranked by the learned potential PET-MAD, proposed its forms. r²SCAN relaxed the best in a periodic bicrystal, whose boundaries are about 13 Å apart, and this is the lowest that ended soundly, or the simplest that ties with it. It was then set between two perfect crystals at r²SCAN's lattice, which were held at the offset of that bicrystal's grains, and r²SCAN relaxed the 19 Å between them again, in a slab with about 7 Å or more of each. At 0.99 guests per nm², a learned potential proposed the guest's sites, r²SCAN relaxed 9 of them, and the lowest sound one was taken. Each denser cell starts from that site in a smaller repeat, with no new search, so it needn't be the lowest form at its coverage, and whether it would form wasn't calculated. Every cell was relaxed as a bicrystal with guests at one of its two boundaries, whose grains could part and slide, and then between perfect crystals as the clean one was. The guests are an ordered array, and not a random one. The dilute guest had no moment over 0.1 μB, so no cell has spin.", "tests": "On 15 ordered grain boundaries in 11 conductors, 25 Å of each crystal in the slab changed the resistance by at most 0.5%. Relaxing a region about 10 Å thicker around each of those boundaries changed its resistance by at most 2%. As a second code, SIESTA with TBtrans repeated 200 of our smaller ordered boundaries in PBEsol, on the same structures and by the same formula. Of those, 95 had a guest, and 183 were drawn at random. It gave no result on 2 more. Our DFT code's whole resistance differed from SIESTA's by a median 1.3%, and by at most 20%. In seven null tests, in which the guest was the host's own atom in a shaken supercell, the resistance came within 1.5% of the clean boundary's, and our margin for a real change is twice that. Without the refined run, what the guests add in the main method moved by a median 0.2% of the clean boundary's resistance, and by at most 3%, in 51 cells of 19 cases. A null test at copper's coherent twin was then 3.6% off, so without that run the margin is 7% at a boundary that reflects under a tenth.", "lab_check": "We found no usable measurement of what a known amount of an impurity adds to a boundary's resistance. On elemental metals' clean boundaries this method missed its lab check, as in earlier studies, since real polycrystals resisted up to several times as much.", "the_dilute_site": {"about": "In r²SCAN, PBEsol and RPBE, on r²SCAN's structures, scaled to each method's lattice, at a fixed length and at 0 K. A negative energy favours the boundary over the guest's lowest site in the bulk. In 20 tests, twice the area moved such an energy by about 0.04 eV on average (3 to 6% of the mean size), and by 0.2 eV at most. The lab check above isn't of these energies.", "sort": "an added atom", "distance_from_the_boundary's_plane_A": 0.54, "segregation_energy_eV": {"r²SCAN": -2.42, "PBEsol": -2.28, "RPBE": -2.11}}, "by_coverage": [{"guests_per_nm2": 0.99, "guests'_spacing_along_their_rows_and_between_those_A": [10.3, 9.8], "doubts": ["Some of these results are doubtful; see the notes after them."], "results": {"r²SCAN": {"specific_resistance_fOhm_m2": 0.875, "conductance_per_fOhm_m2": 0.5819, "perfect_crystal's_ballistic_conductance_per_fOhm_m2": 1.19, "percent_of_channels_reflected": 50.9, "program's_estimate_of_the_k_sum's_error_in_the_conductance_percent": 0.8}, "PBEsol": {"specific_resistance_fOhm_m2": 0.836, "conductance_per_fOhm_m2": 0.6058, "perfect_crystal's_ballistic_conductance_per_fOhm_m2": 1.23, "percent_of_channels_reflected": 50.7, "program's_estimate_of_the_k_sum's_error_in_the_conductance_percent": 0.8}, "LAK": {"specific_resistance_fOhm_m2": 0.928, "conductance_per_fOhm_m2": 0.5541, "perfect_crystal's_ballistic_conductance_per_fOhm_m2": 1.14, "percent_of_channels_reflected": 51.4, "program's_estimate_of_the_k_sum's_error_in_the_conductance_percent": 0.8}}, "clean_boundary's_specific_resistance_fOhm_m2": {"r²SCAN": 0.811, "PBEsol": 0.771, "LAK": 0.863}, "added_resistance_fOhm_m2": {"r²SCAN": 0.065, "PBEsol": 0.066, "LAK": 0.065}, "added_as_percent_of_the_clean": {"r²SCAN": 8, "PBEsol": 9, "LAK": 8}, "agreement": "All 3 methods with a value have it raise the resistance, by 8% to 9%.", "in_r²SCAN": {"guest's_neighbours_within_1.25_times_its_shortest_bonds_A": {"Mo": [2.14, 2.18, 2.26, 2.41, 2.47, 2.56]}, "widening_over_the_clean_boundary_A": 0.07, "grains'_slide_from_the_start_A": 0.06, "largest_change_in_a_distance_under_3.5_A_from_the_start_A": 0.02, "guest's_Bader_charge_e": -0.82}, "notes_on_the_results": {"doubts": ["In r²SCAN and PBEsol and LAK this cell or the clean one lacks the second, refined self-consistent run, so their difference is less sure.", "In the transmission's longer slab r²SCAN leaves a force of 0.12 eV/Å on a relaxed atom."]}}, {"guests_per_nm2": 3.95, "guests'_spacing_along_their_rows_and_between_those_A": [2.7, 9.3], "doubts": ["Some of these results are doubtful; see the notes after them."], "results": {"r²SCAN": {"specific_resistance_fOhm_m2": 1.11, "conductance_per_fOhm_m2": 0.5105, "perfect_crystal's_ballistic_conductance_per_fOhm_m2": 1.18, "percent_of_channels_reflected": 56.8, "program's_estimate_of_the_k_sum's_error_in_the_conductance_percent": 0.7}, "PBEsol": {"specific_resistance_fOhm_m2": 1.05, "conductance_per_fOhm_m2": 0.5362, "perfect_crystal's_ballistic_conductance_per_fOhm_m2": 1.22, "percent_of_channels_reflected": 56.2, "program's_estimate_of_the_k_sum's_error_in_the_conductance_percent": 0.7}, "LAK": {"specific_resistance_fOhm_m2": 1.18, "conductance_per_fOhm_m2": 0.4859, "perfect_crystal's_ballistic_conductance_per_fOhm_m2": 1.14, "percent_of_channels_reflected": 57.3, "program's_estimate_of_the_k_sum's_error_in_the_conductance_percent": 0.7}}, "clean_boundary's_specific_resistance_fOhm_m2": {"r²SCAN": 0.811, "PBEsol": 0.771, "LAK": 0.863}, "added_resistance_fOhm_m2": {"r²SCAN": 0.303, "PBEsol": 0.277, "LAK": 0.316}, "added_as_percent_of_the_clean": {"r²SCAN": 37, "PBEsol": 36, "LAK": 37}, "agreement": "All 3 methods with a value have it raise the resistance, by 36% to 37%.", "in_r²SCAN": {"guest's_neighbours_within_1.25_times_its_shortest_bonds_A": {"Mo": [2.18, 2.21, 2.25, 2.28], "F": [2.73, 2.73]}, "widening_over_the_clean_boundary_A": 0.26, "grains'_slide_from_the_start_A": 0.28, "largest_change_in_a_distance_under_3.5_A_from_the_start_A": 0.33, "guest's_Bader_charge_e": -0.8}, "notes_on_the_results": {"doubts": ["In r²SCAN and PBEsol and LAK this cell or the clean one lacks the second, refined self-consistent run, so their difference is less sure.", "In the transmission's longer slab r²SCAN leaves a force of 0.11 eV/Å on a relaxed atom."]}}], "the_boundary": {"about": "In r²SCAN, for the clean boundary in the periodic bicrystal. A bond joins atoms within 3.8 Å. An atom is disturbed if its neighbours lie, as a root mean square, over a tenth of the shortest bond from their places in either grain.", "lattice_constants_A": [3.151, 3.151, 3.151], "energy_J_m2": 1.931, "excess_volume_A3_per_A2": 0.25, "repeat's_area_A2": 25.3, "the_boundary's_plane_is": "a glide plane", "disturbed_atoms_per_nm2": 31.6, "net_bonds_missing_per_nm2": 7.9, "shortest_distances_A": {"bicrystal": {"Mo–Mo": 2.49}, "bulk": {"Mo–Mo": 2.73}}}, "structure_at_3.95_guests_per_nm2": {"guest's_place_among_the_atoms_between_counted_from_0": 15, "repeat_in_the_plane_A": [[2.7287, 0.0, 0.0], [0.9096, 9.2756, 0.0]], "lower_crystal": {"fills_the_heights_below_A": 3.214, "vectors_A": [[2.7287, 0.0, 0.0], [0.9096, 9.2756, 0.0], [-0.9096, 2.4973, 0.6179]], "atoms_A": [["Mo", 1.583, 8.199, 6.613]]}, "atoms_between_A": [["Mo", 1.588, 4.986, 3.527], ["Mo", 3.398, 7.479, 4.146], ["Mo", 1.574, 0.701, 4.754], ["Mo", 0.665, 3.193, 5.374], ["Mo", 2.487, 5.684, 5.991], ["Mo", 1.565, 8.187, 6.609], ["Mo", 2.496, 1.409, 7.23], ["Mo", 1.58, 3.909, 7.848], ["Mo", 0.678, 6.417, 8.466], ["Mo", 2.497, 8.893, 9.091], ["Mo", 0.682, 2.135, 9.696], ["Mo", 2.536, 4.665, 10.335], ["Mo", 1.474, 7.05, 10.973], ["Mo", 2.438, 0.26, 11.424], ["Mo", 1.742, 3.129, 12.088], ["F", 1.806, 1.187, 13.29], ["Mo", 2.223, 7.75, 13.362], ["Mo", 2.977, 5.308, 13.655], ["Mo", 1.125, 2.839, 14.654], ["Mo", 2.137, 0.243, 15.263], ["Mo", 1.205, 7.012, 15.757], ["Mo", 2.059, 4.579, 16.318], ["Mo", 0.28, 2.066, 17.045], ["Mo", 2.119, 8.818, 17.632], ["Mo", 3.02, 6.332, 18.232], ["Mo", 1.172, 3.848, 18.841], ["Mo", 2.101, 1.332, 19.488], ["Mo", 1.182, 8.108, 20.1], ["Mo", 2.097, 5.614, 20.717], ["Mo", 3.001, 3.126, 21.329], ["Mo", 1.198, 0.628, 21.953]], "upper_crystal": {"fills_the_heights_above_A": 22.258, "vectors_A": [[-2.7287, 0.0, 0.0], [-0.9096, -9.2756, 0.0], [0.9096, -2.4973, 0.6179]], "atoms_A": [["Mo", 1.194, 3.84, 18.859]]}}, "run_times": ["r²SCAN relaxation between two leads, in our DFT code (52 atoms): 11 s on one H200.", "r²SCAN relaxation of a bicrystal and its third vector, in our DFT code, 2 runs (160 to 161 atoms): 100 to 1,322 s each on 32 vCPUs (AMD EPYC, Intel Xeon).", "r²SCAN relaxation between two leads, in our DFT code, 2 runs (53 to 209 atoms): 415 to 1,365 s each on 32 vCPUs (Intel Xeon).", "r²SCAN transmission in our DFT code, 3 runs (78 to 313 atoms): 83 to 764 s each on one H100.", "PBEsol transmission in our DFT code, 3 runs (78 to 313 atoms): 78 to 609 s each on one H100.", "LAK transmission in our DFT code, 2 runs (79 to 313 atoms): 110 to 875 s each on one H100.", "LAK transmission in our DFT code (78 atoms): 1,971 s on 32 vCPUs (AMD EPYC 9755).", "r²SCAN relaxation of a bicrystal and its third vector, in our DFT code, 2 runs (40 to 41 atoms): 118 to 232 s each on 16 vCPUs (Intel Xeon)."]}